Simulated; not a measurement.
{"subject": "Diffusion of one Re adatom on Si(100)-(2×1), with one Cl on each dimer atom", "series": ["Adatoms on Si(100)-(2×1), with one Cl on each dimer atom, in which the adatom changes"], "substrate": "The cell has Cl₈H₁₆Si₅₆ and one adatom, in 10.87 × 10.87 Å at 90°, and is 26.4 Å high. The slab was cut from the bulk crystal, with 7 atomic layers and an H-capped back. The lowest 2 layers and their H are held. Its lattice constants are r²SCAN+rVV10's. The clean slab was relaxed in each semilocal method, also from one random shake, which found nothing lower by over 0.02 eV.", "method": {"r²SCAN+rVV10": "Plane-wave PAW in the DFT code, with a cutoff of 510 eV (the middle of a smooth one), 2 × 2 k-points shifted off Γ, Gaussian smearing of 0.01 eV extrapolated to zero, and a dipole correction. Spin is collinear, with a free moment. Each site and saddle is converged to 0.03 eV/Å on DFT's own forces, and each saddle's DFT curvature along its path is negative or nearly zero, unless a doubt says otherwise. Forces had an SCF tolerance of 1e-6 eV an atom, which is looser than the default. Each energy had the default, and the program's search for lower electronic states.", "rev-vdW-DF2": "Converged in the same way in the same cell, with a cutoff of 510 eV. Its points began at r²SCAN+rVV10's, and it had no search of its own for other sites or paths.", "PBEsol": "Converged in the same way in the same cell, with a cutoff of 510 eV. Its points began at r²SCAN+rVV10's, and it had no search of its own for other sites or paths.", "HSE06+D3(BJ)": "Single points on r²SCAN+rVV10's structures, at 510 eV, with the search for lower electronic states. D3 has its published weights, under which its coefficients can jump along a path, so the barriers are HSE06's without it. Only each route's highest saddle was repeated.", "search": "The learned potential PET-MAD-S v1.6.0 and then PET-OMat-S v1.0.0, corrected to this case's 352 r²SCAN+rVV10 points, proposed the structures. From 14 unlike places it found 11 sites and traced 88 paths between sites. Exchange with the surface's atoms isn't covered. Every energy here is DFT's, but which sites a saddle joins, and the stability of each point in other directions, rest on that corrected potential. Two uncorrected potentials also relaxed starts on and between the surface's caps. DFT tried 4 proposals of theirs, which gave no site under the lowest until then. Routes that stop at a minimum beneath the surface weren't sought.", "left_out": "The energies have no zero-point or thermal part, and no spin–orbit coupling. The cell is neutral, and the surface has no defects but those named."}, "known_errors": ["Against 87 measured barriers on flat faces, mostly of metals, r²SCAN+rVV10's median error is 26% (0.08 eV), more often too high than too low, which misses our mark of 20%. Between cases that share an adatom or a substrate and differ by over 0.1 eV, it has the right order in 169 of 186 pairs, with a mean error of 47% of the mean difference. The measurements have errors too, and those of different laboratories sometimes differ severalfold. Only 9 of them aren't on metals (Ge(001), Si(001), TiO2(110), graphene), and there the median error is 31% (0.09 eV), or 26% in PBEsol.", "Against 26 measured adsorption energies of metal atoms, nearly all on metals, r²SCAN+rVV10's median error is 26% (0.53 eV; always guessing the measured median gives 15%), and it binds too strongly in 21. That misses our mark of 10%.", "A harder search from other starts, begun on another potential, was made for 19 random cases of this sort (4 slower ones, on the less symmetric faces above all, had not ended, and may do worse). It changed 1 of 18 barriers by over 0.03 eV (+0.12 eV), and 3 more had a value in only one of the searches. Rearranged structures are only met by chance, and it met one over 0.1 eV below the usual search's lowest in 4 of those cases. In one its lowest site was 0.1 eV (3%) lower.", "Thicker or wider slabs of this sort weren't tried with an adatom."], "meanings": "An adsorption energy is from the clean slab and the free atom, and is negative where the atom binds. A barrier for hopping is the highest saddle on the lowest route that was found from the adatom's lowest site to a copy of it, less that site's energy. A structure counts as rearranged, and not as a site, if an atom of the slab has left its place, or if the adatom lies over 2 Å below where it would touch the slab from above (by covalent radii). The capping Cl isn't counted in that height, so a site may lie between the caps or under them. At a site no such Cl has come off the slab.", "doubts": ["Some of these results are doubtful; see the notes after them."], "energies_eV": {"barrier for hopping, in any other direction": {"r²SCAN+rVV10": 1.773, "rev-vdW-DF2": 1.168, "HSE06": 1.78}, "adsorption energy": {"r²SCAN+rVV10": -4.291, "rev-vdW-DF2": -4.335, "PBEsol": -5.398, "HSE06+D3(BJ)": -3.799}, "adsorption energy in the rearranged structure": {"r²SCAN+rVV10": -5.353}}, "not_found": ["r²SCAN+rVV10 has no barrier for hopping in the easiest direction, as its search was stopped before it had converged both the site and the saddle.", "PBEsol lacks a value where it didn't converge on such a point near the leading method's."], "agreement_between_methods": ["The adsorption energy spans 1.599 eV among these 4 methods, or 36% of their mean size.", "They agree on the sign of each energy that more than one of them gives."], "routes_in_r²SCAN+rVV10": {"barrier for hopping, in any other direction": "The route runs across the dimer rows. On the corrected potential the route has 10 moves, of 0.1, 1.2, 1.4, 1.1, 2.0, 0.2, 1.1, 1.4, 1.2 and 0.1 Å, and advances by (5.4, -5.4) Å. A move of under 0.3 Å is the surface's own rearrangement, such as a dimer's flip."}, "sites_and_saddles_in_r²SCAN+rVV10": {"lowest site": {"nearest_neighbours_A": "2 Si at 2.32, 2 Si at 2.37, 2 Si at 2.51, 1 Si at 2.56", "height_over_the_clean_slab's_outermost_atom_A": -2.11, "most_displaced_atom_of_the_slab": "Cl, by 0.70 Å", "adatom's_Bader_charge_e": -0.97, "adatom's_Hirshfeld_moment_muB": 0.57, "cell's_moment_muB": 1.0, "highest_filled_and_lowest_empty_level_at_the_sampled_k_points_from_the_vacuum_eV": {"r²SCAN+rVV10": [-5.74, -4.98], "HSE06+D3(BJ)": [-6.0, -4.86]}, "atoms_around_the_adatom_A": "Re 0.00 0.00 0.00; Si 1.17 -1.59 -1.22; Si -1.17 1.59 -1.21; Si 2.22 0.66 0.48; Si -2.22 -0.65 0.48; Si -0.44 -2.45 0.33; Si 0.43 2.45 0.33; Si 0.00 0.00 -2.56; Cl -2.95 -0.49 2.40; Cl 2.95 0.50 2.40; Cl -0.35 3.31 2.03; Cl 0.35 -3.31 2.03"}, "saddle of the hop in another direction": {"energy_over_the_lowest_site_eV": 1.773, "nearest_neighbours_A": "1 Si at 2.31, 1 Cl at 2.46, 1 Si at 2.47, 1 Si at 2.60, 1 Si at 2.62, 1 Si at 2.65", "height_over_the_clean_slab's_outermost_atom_A": -2.05, "most_displaced_atom_of_the_slab": "Cl, by 0.81 Å", "adatom's_Hirshfeld_moment_muB": 1.79, "cell's_moment_muB": 3.0, "highest_filled_and_lowest_empty_level_at_the_sampled_k_points_from_the_vacuum_eV": {"r²SCAN+rVV10": [-5.52, -5.0], "HSE06+D3(BJ)": [-5.76, -4.79]}, "adatom's_rough_share_of_the_motion_along_the_path": 0.5, "atoms_around_the_adatom_A": "Re 0.00 0.00 0.00; Si -0.85 1.20 -1.78; Cl 0.70 1.59 1.74; Si -2.45 -0.06 0.31; Si 1.80 -1.72 -0.75; Si 0.54 -0.41 -2.53; Si 0.08 2.65 -0.13; Cl -2.67 -0.62 2.32; Si 1.02 -3.72 0.25; Si 3.83 -0.97 0.26; Cl 0.46 -3.34 2.21; Si -3.53 -1.72 -1.04"}, "other site 1": {"energy_over_the_lowest_site_eV": 0.061, "nearest_neighbours_A": "1 Si at 2.27, 4 Si at 2.47, 2 Si at 2.52", "height_over_the_clean_slab's_outermost_atom_A": -2.21, "most_displaced_atom_of_the_slab": "Si, by 0.81 Å", "adatom's_Bader_charge_e": -0.99, "adatom's_Hirshfeld_moment_muB": 0.31, "cell's_moment_muB": 1.0, "highest_filled_and_lowest_empty_level_at_the_sampled_k_points_from_the_vacuum_eV": {"r²SCAN+rVV10": [-5.82, -5.35]}, "atoms_around_the_adatom_A": "Re 0.00 0.00 0.00; Si 0.00 0.00 -2.27; Si 2.42 0.29 0.39; Si -0.29 -2.42 0.39; Si 0.29 2.42 0.39; Si -2.42 -0.29 0.39; Si 1.75 -1.75 -0.45; Si -1.76 1.75 -0.45; Cl -2.93 -0.33 2.39; Cl -0.33 -2.93 2.39; Cl 0.32 2.94 2.39; Cl 2.94 0.32 2.39; Si 1.33 1.34 -3.68; Si -1.34 -1.34 -3.68"}, "other site 2": {"energy_over_the_lowest_site_eV": 1.067, "nearest_neighbours_A": "1 Si at 2.21, 2 Si at 2.32", "height_over_the_clean_slab's_outermost_atom_A": -1.05, "most_displaced_atom_of_the_slab": "Cl, by 0.48 Å", "adatom's_Bader_charge_e": -0.99, "adatom's_Hirshfeld_moment_muB": 0.91, "cell's_moment_muB": 1.0, "highest_filled_and_lowest_empty_level_at_the_sampled_k_points_from_the_vacuum_eV": {"r²SCAN+rVV10": [-5.31, -4.59]}, "atoms_around_the_adatom_A": "Re 0.00 0.00 0.00; Si -0.11 0.11 -2.20; Si 2.06 0.84 -0.63; Si -0.84 -2.06 -0.63; Cl -1.46 -1.62 1.43; Cl 1.62 1.46 1.43; Si 0.90 -3.70 -0.82; Si 3.70 -0.90 -0.82; Si 1.29 -1.29 -3.53; Si -1.45 1.45 -3.52"}, "rearranged structure": {"energy_over_the_lowest_site_eV": -1.063, "place": "beneath the surface", "nearest_neighbours_A": "2 Si at 2.34, 2 Si at 2.37, 1 Si at 2.67, 4 Si at 2.70", "height_over_the_clean_slab's_outermost_atom_A": -3.31, "most_displaced_atom_of_the_slab": "Si, by 0.54 Å", "adatom's_Bader_charge_e": -1.03, "adatom's_Hirshfeld_moment_muB": 0.16, "cell's_moment_muB": 1.0, "highest_filled_and_lowest_empty_level_at_the_sampled_k_points_from_the_vacuum_eV": {"r²SCAN+rVV10": [-5.21, -4.97]}, "atoms_around_the_adatom_A": "Re 0.00 0.00 0.00; Si -1.20 1.20 1.61; Si 1.20 -1.20 1.61; Si 1.40 1.40 -1.30; Si -1.40 -1.40 -1.30; Si 0.00 0.00 -2.67; Si 2.69 -0.02 0.26; Si 0.02 -2.69 0.26; Si -2.69 0.02 0.26; Si -0.02 2.69 0.26; Cl 1.30 -1.30 3.64; Cl -1.30 1.30 3.64"}}, "clean_surface": {"band_edges_on_a_Γ_centred_2x2_mesh_from_the_vacuum_eV": {"r²SCAN+rVV10": [-6.15, -4.9], "HSE06+D3(BJ)": [-6.49, -4.8]}, "the_same_at_the_k_points_of_the_adatom's_runs,_which_can_miss_the_edges": {"r²SCAN+rVV10": [-6.22, -4.71], "HSE06+D3(BJ)": [-6.55, -4.6]}}, "free_atom": {"moment_muB": {"r²SCAN+rVV10": 5.0, "rev-vdW-DF2": 5.0, "PBEsol": 5.0, "HSE06+D3(BJ)": 5.0}}, "notes_on_the_results": {"doubts": ["The search in r²SCAN+rVV10 ended with a site or path that DFT hadn't converged and that might change a barrier.", "In r²SCAN+rVV10 the routes are those of an earlier round of the search. The last round's corrected potential lost one of them, or put its site or top at a point that DFT hadn't converged, within 0.1 eV.", "The search met a structure in which the atom has gone beneath the surface, or displaced or reacted with its atoms, and which is 1.06 eV lower in r²SCAN+rVV10. So any barriers are those of a metastable adatom, and the barrier to that structure, which wasn't calculated, may be lower.", "In r²SCAN+rVV10 a path between sites that is lower than the hop leads down into a rearranged structure, on the corrected potential. It wasn't counted as a hop, so the atom may well sink or react before it hops, and no rates are given.", "At the lowest site the atom lies within the top layers, with six or more of their atoms around it, so it is no ordinary adatom.", "At the saddle of the hop in another direction an atom far from the adatom has moved by 0.4 Å, so its energy probably depends on the cell's size.", "For the saddle of the hop in another direction, the program warned in HSE06+D3(BJ) that D3's coefficients switch near this geometry, which affects the adsorption energy.", "In r²SCAN+rVV10 and HSE06+D3(BJ) the spin differs between a site and its saddle. The barrier assumes that it changes freely, and a crossing of the two states elsewhere on the path could lie higher."]}, "run_times": ["r²SCAN+rVV10 relaxation of a clean slab (80 atoms): 61 s on 16 vCPUs (AMD EPYC).", "search for sites and paths on the learned potential PET-MAD-S v1.6.0 (81 atoms): 2,112 s on 8 vCPUs (AMD EPYC).", "r²SCAN+rVV10 single points that steer the search in the DFT code, 71 runs (81 atoms): 12 to 35 s each on one H100.", "r²SCAN+rVV10 single points that steer the search in the DFT code, 2 runs (81 atoms): 96 to 99 s each on 16 vCPUs (AMD EPYC).", "search for sites and paths on the learned potential PET-OMat-S v1.0.0, corrected to the DFT points so far, 16 runs (81 atoms): 1,778 to 20,272 s each on 16 vCPUs (AMD EPYC).", "r²SCAN+rVV10 points that settle a minimum, and its search for lower states, in the DFT code, 5 runs (81 atoms): 28 to 82 s each on one H100.", "r²SCAN+rVV10 points that settle a saddle, and its search for lower states, in the DFT code, 29 runs (81 atoms): 32 to 214 s each on one H100.", "search for sites between the caps, on the learned potential PET-MAD-S v1.6.0 (81 atoms): 110 s on 16 vCPUs (AMD EPYC).", "search for sites between the caps, on the learned potential PET-OMat-S v1.0.0 (81 atoms): 56 s on 16 vCPUs (AMD EPYC).", "r²SCAN+rVV10 single point of a clean slab, with the search for lower states, in the DFT code (80 atoms): 48 s on 16 vCPUs (AMD EPYC).", "r²SCAN+rVV10 states of a free atom in the DFT code (1 atoms): 32 s on 8 vCPUs (AMD EPYC).", "r²SCAN+rVV10 single point of a clean slab, for its band edges, in the DFT code (80 atoms): 9 s on one H200.", "r²SCAN+rVV10 single points for the adatom's vibrations in the DFT code, 2 runs (81 atoms): 21 to 25 s each on one H100.", "rev-vdW-DF2 relaxation of a clean slab, 2 runs (80 atoms): 29 to 65 s each on 16 vCPUs (AMD EPYC).", "rev-vdW-DF2 single point of a clean slab, with the search for lower states, in the DFT code (80 atoms): 61 s on 16 vCPUs (AMD EPYC).", "rev-vdW-DF2 states of a free atom in the DFT code (1 atoms): 25 s on 8 vCPUs (AMD EPYC).", "rev-vdW-DF2 points that settle a saddle, and its search for lower states, in the DFT code (81 atoms): 115 s on one H100.", "rev-vdW-DF2 points that settle a minimum, and its search for lower states, in the DFT code (81 atoms): 31 s on one H100.", "PBEsol relaxation of a clean slab, 2 runs (80 atoms): 17 to 48 s each on 16 vCPUs (AMD EPYC).", "PBEsol single point of a clean slab, with the search for lower states, in the DFT code (80 atoms): 51 s on 16 vCPUs (AMD EPYC).", "PBEsol states of a free atom in the DFT code (1 atoms): 14 s on 8 vCPUs (AMD EPYC).", "PBEsol points that settle a saddle, and its search for lower states, in the DFT code (81 atoms): 40 s on one H100.", "PBEsol points that settle a minimum, and its search for lower states, in the DFT code (81 atoms): 35 s on one H100.", "HSE06+D3(BJ) single point of a clean slab, with the search for lower states, in the DFT code (80 atoms): 27 s on one H200.", "HSE06+D3(BJ) states of a free atom in the DFT code (1 atoms): 29 s on 8 vCPUs (AMD EPYC).", "HSE06+D3(BJ) single point of a clean slab, for its band edges, in the DFT code (80 atoms): 8 s on one H200.", "HSE06+D3(BJ) single points, with the search for lower states, in the DFT code (81 atoms): 60 s on one H100."]}